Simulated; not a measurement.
{"series": "Re in place of Pt at the dislocations of Pt", "what_changes": "the dislocation", "about": "These values are gathered from the members' own records, and the series may have further members that aren't given here. A pair of members is compared in the methods that have both. The methods disagree on it if two put it in opposite orders, each by more than any stated margin, and it's otherwise too close to tell if one is within that margin. Signs are counted likewise. A percentage is null where the mean size is within the margin. Agreement between methods doesn't show that they're right.", "quantities": [{"quantity": "the binding energy at the best place found, in eV (positive for attraction)", "methods_and_checks": ["Plane-wave PAW DFT, on periodic arrays of dislocations 1 to 4 nm apart. PBEsol relaxed the structures, or RPBE those of Fe, Co and Ni, and the other methods are single points. This kind of calculation narrowly missed its check against measurements. r²SCAN gave 9 of 13 bindings within a factor of 1.5 (median error 18%), while H in Al, N in Fe, O in Ta and Ag in Al were 36 to 70% too weak. Differences between like cases had 13 of 16 signs right, but a median error of 53%, where 50% was allowed. That covers only the hosts Al, Fe, Ni, Cu, Ag, Ta and W."], "members": [{"member": "1/2⟨110⟩ edge dislocation", "note": "Its record lists doubts.", "PBEsol": -0.12, "r²SCAN": -0.15, "RPBE": -0.11}, {"member": "1/2⟨110⟩ 60° dislocation", "note": "Its record lists doubts.", "PBEsol": -0.02, "r²SCAN": -0.03, "RPBE": -0.02}], "agreement": {"margin": 0.03, "all methods": {"on_each_member's_sign": {"agree": 1, "disagree": 0, "too_close_to_tell": 1}, "on_each_pair's_order": {"agree": 1, "disagree": 0}}, "r²SCAN against PBEsol": {"on_each_member's_sign": {"agree": 1, "disagree": 0, "too_close_to_tell": 1}, "on_each_pair's_order": {"agree": 1, "disagree": 0}, "mean_difference": -0.02, "mean_absolute_difference_as_percent_of_the_mean_size": 28.6, "mean_absolute_difference_in_changes_between_members_as_percent_of_their_mean_size": 20.0}, "RPBE against PBEsol": {"on_each_member's_sign": {"agree": 1, "disagree": 0, "too_close_to_tell": 1}, "on_each_pair's_order": {"agree": 1, "disagree": 0}, "mean_difference": 0.005, "mean_absolute_difference_as_percent_of_the_mean_size": 7.1, "mean_absolute_difference_in_changes_between_members_as_percent_of_their_mean_size": 10.0}}}]}